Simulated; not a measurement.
{"formula": "C13H9BrN2O2", "space_group": "P2_1", "property": "refractive index and optical absorption", "method": {"name": "r²SCAN+rVV10 by independent particles, moved to HSE06's gap, without excitons, local fields, phonons or spin–orbit coupling", "program": "dft", "known_error": "In our tests on three crystals of molecules or rare-gas atoms the refractive index was 6 to 9% too high, partly because their relaxed cells are denser than the measured ones."}, "notes": ["Local fields, which are strong in a molecule or a molecular ion, would lower the index most along its bonds, and can halve the birefringence, though they hardly changed a carbonate's.", "The onsets rest on HSE06's gap, which is too narrow in such crystals, and leave out excitons, which lower a real edge and so take back much of that error, or reverse it. In our two tests, that gap lay 0.3 and 0.4 eV above the measured edge of absorption.", "Coordinates of k are in the reciprocal axes of the conventional cell.", "The remaining notes are on the crystal's structure and ground state.", "In a crystal of molecules, the gap in r²SCAN+rVV10 was typically 35 to 45% narrower than by G₀W₀ in our tests."], "values": {"refractive_index_at_long_wavelengths": 2.03, "electronic_permittivity": 4.12, "refractive_index_at_589_nm": 2.24, "refractive_index_at_589_nm_by_polarisation": {"at 16° from a": 1.68, "along b": 2.14, "at 12° from c": 2.76}, "birefringence_at_long_wavelengths": 0.78, "birefringence_at_589_nm": 1.086, "abbe_number": 4.5, "onset_of_direct_absorption_at_1_per_μm_eV": 2.92, "onset_above_band_gap_eV": 0.1, "onset_of_direct_absorption_at_10_per_μm_eV": 3.0, "direct_absorption_at_589_nm_per_μm": 0, "efficiency_of_an_ideal_solar_cell_0.5_μm_thick_by_direct_absorption_percent": 5.4}, "structure": {"cell": {"a": 3.747, "b": 5.714, "c": 25.452, "beta": 94.29}, "sites": [["C", "2a", 0.0379, 0, 0.1295], ["C", "2a", 0.0941, 0.9268, 0.1818], ["C", "2a", 0.1366, 0.8587, 0.0887], ["C", "2a", 0.0843, 0.6004, 0.6441], ["C", "2a", 0.0972, 0.6713, 0.6963], ["C", "2a", 0.2505, 0.7085, 0.1931], ["C", "2a", 0.2237, 0.6614, 0.5521], ["C", "2a", 0.2208, 0.7439, 0.6057], ["C", "2a", 0.2925, 0.6435, 0.101], ["C", "2a", 0.2377, 0.8937, 0.71], ["C", "2a", 0.3515, 0.5661, 0.1529], ["C", "2a", 0.3664, 0.9654, 0.6204], ["C", "2a", 0.3697, 0.0384, 0.673], ["H", "2a", -0.0279, 0.4309, 0.6327], ["H", "2a", 0.091, 0.9153, 0.0482], ["H", "2a", 0.0862, 0.6683, 0.8791], ["H", "2a", 0.1034, 0.4881, 0.5436], ["H", "2a", 0.2881, 0.6528, 0.2336], ["H", "2a", 0.2382, 0.9477, 0.7507], ["H", "2a", 0.4743, 0.3975, 0.1617], ["H", "2a", 0.4848, 0.0364, 0.5508], ["H", "2a", 0.5179, 0.7084, 0.3163], ["O", "2a", 0.3556, 0.7732, 0.5168], ["O", "2a", 0.4989, 0.6102, 0.4139], ["N", "2a", -0.0282, 0.5144, 0.7331], ["N", "2a", 0.0205, 0.5823, 0.7803], ["Br", "2a", 0.427, 0.4481, 0.0455]], "relaxed_in": "r²SCAN+rVV10", "starting_structure": "a measured one from the Crystallography Open Database"}, "ground_state": {"method": "r²SCAN+rVV10", "program": "dft", "energy_above_hull_meV_per_atom": 339, "magnetic_order": "none"}, "notes_on_the_results": {"notes": ["Every transition is moved up by 0.79 eV, which makes the least direct gap 2.89 eV, as in HSE06. The band gap in HSE06 is 2.82 eV, and without phonons nothing is absorbed between the two.", "The transition across r²SCAN+rVV10's least direct gap, at the zone-boundary point k = (0.5, 0, −0.5), is forbidden or nearly so: its Kane energy 2|p|²/m is under 0.01 eV. The first transition at that point whose mean Kane energy is 1 eV or more lies 0.15 eV higher.", "Some polarisation reaches 1 per μm at 2.91 eV, and at 3.04 eV all of them do, a spread of 0.14 eV. The first polarisation lies at 8° from c and the last nearly perpendicular to the bc plane, 88° apart.", "Up to 10 eV, the mean ε₂, smoothed by 0.1 eV, has peaks of 9.8 at 3.2 eV, 2.4 at 4.9 eV, 2.9 at 7.0 eV and 1.3 at 8.3 eV.", "Sunlight (AM1.5G) offers 2.9 mA/cm² above the band gap of 2.82 eV, of which a film 500 nm thick on a mirror, with no reflection at its front, absorbs 2.4 by direct transitions. With only the radiative loss of a perfect absorber with that gap, a film's efficiency would be 5.4%.", "The remaining notes are on the crystal's structure and ground state.", "Its volume ends 6% smaller than in the measured structure from which it began. The calculation leaves out thermal and zero-point expansion."]}, "run_times": {"this_property": ["HSE06 single point with band energies (54 atoms, 24 k-points, bands at 5 k-points): 81 s on 32 vCPUs (Intel Xeon).", "r²SCAN+rVV10 single point with independent-particle optics (54 atoms, 32 k-points, 16-point k-mesh for the optics, 221 bands, k·p interpolation between the k-points): 72 s on 16 vCPUs (Intel Xeon).", "r²SCAN+rVV10 single point with independent-particle optics (54 atoms, 32 k-points, 1 k-point for the optics, 70 empty bands): 25 s on 16 vCPUs (AMD EPYC).", "Together these used 69 vCPU-minutes."]}}